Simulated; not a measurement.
{"formula": "Ba7Cl2F12", "space_group": "P-6", "property": "Bader charges", "method": {"name": "r²SCAN, with Bader's analysis of the density", "program": "our DFT code", "known_error": "In our tests on over 100 crystals, our DFT code's and VASP's mean charges of an element differed by 0.01 e in the median, and by about 0.3 e at most, in perchlorates, where our DFT code's match a calculation with all the electrons."}, "notes": ["A Bader charge is not an oxidation state: in a salt it's usually smaller, and in an alloy it also counts how the atoms share the space.", "Our own script averages the atoms' charges, and gives any maximum of the density on a bond between two like atoms of a non-metal or metalloid to those atoms.", "The remaining notes are on the crystal's structure and ground state.", "The gap of a halide in r²SCAN is typically 25 to 35% too narrow, by our tests."], "values": {"mean_charges_e": {"Ba": 1.7, "Cl": -0.82, "F": -0.85}, "mean_basin_volumes_Å3": {"Ba": 23.5, "Cl": 31.2, "F": 15.1}}, "structure": {"cell": {"a": 10.638, "c": 4.166}, "sites": [["Ba", "1a", 0, 0, 0], ["Ba", "3j", 0.409, 0.1095, 0], ["Ba", "3k", 0.1128, 0.7112, 0.5], ["Cl", "1c", "1/3", "2/3", 0], ["Cl", "1f", "2/3", "1/3", 0.5], ["F", "3j", 0.1217, 0.2767, 0], ["F", "3j", 0.4314, 0.3688, 0], ["F", "3k", 0.0494, 0.4358, 0.5], ["F", "3k", 0.2159, 0.1179, 0.5]], "relaxed_in": "r²SCAN", "starting_structure": "a calculated one from the Materials Project"}, "ground_state": {"method": "r²SCAN", "program": "our DFT code", "energy_above_hull_meV_per_atom": 2, "magnetic_order": "none"}, "run_times": {"this_property": ["Our DFT code, r²SCAN single point with Bader charges (21 atoms, 144 k-points): 41 s on 4 vCPUs (AMD EPYC)."]}}